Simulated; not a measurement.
{"formula": "NaNiO2", "space_group": "C2/m", "property": "relaxed structure and ground state", "method": {"name": "r²SCAN+D4", "program": "dft", "in_general": "The crystal is relaxed with density functional theory in a plane-wave PAW code, using r²SCAN+D4, with spin. That is r²SCAN, a meta-GGA functional, with the D4 correction for dispersion forces. DFT starts from a learned potential's guess (PET-MAD or PET-OMat) where that lies near the starting structure, and from the starting structure too where the guess goes far. A few collinear magnetic orders are tried wherever a moment survives, and the relaxation keeps the starting symmetry unless such an order lowers it. All this is at 0 K, for perfectly ordered crystals, without zero-point energy, spin–orbit coupling or a Hubbard U. D4 adds an attraction between pairs of atoms, whose strength goes by their elements, their numbers of neighbours and their estimated charges, and a term for triples. For many elements the pairs' strength can change abruptly with the number of neighbours, which put steps of up to 40 meV per atom in the energies of their measured crystals as we scaled the cells. Such steps turned up with Be, Na, Mg, K, Ca, Cr, Mn, Fe, Co, Ni, Rb, Sr, Tc, Ru, Pd, In, Sn, Cs, Ba, Eu, Re, Os, Tl and Pb, though seldom with some of them. Smaller ones, of up to about 7 meV per atom, also turned up with some of the other elements, most often Mo and W."}, "notes": ["The dispersion term of r²SCAN+D4 can change abruptly with an atom's number of neighbours. As we scaled measured crystals' cells, this put steps of up to 18 meV per atom in the energies of some with Na, and of up to 12 meV per atom in the energies of some with Ni. We didn't check this crystal or its elements' references for such a step. One could make its cell and energy wrong."], "caution": "Some of these results are doubtful; see the notes after them.", "values": {"volume_Å3_per_atom": 9.69, "density_g_per_cm3": 4.87, "formation_energy_eV_per_atom": -1.427, "band_gap_eV": 0.21, "least_direct_gap_eV": 0.63, "magnetic_order": "ferromagnetic", "net_spin_moment_μB_per_formula_unit": 1.0, "largest_atomic_spin_moment_μB": 0.83}, "structure": {"cell": {"a": 5.32, "b": 2.818, "c": 5.532, "beta": 110.84}, "sites": [["Na", "2a", 0, 0, 0], ["Ni", "2d", 0, 0.5, 0.5], ["O", "4i", 0.2138, 0, 0.6971]], "relaxed_in": "r²SCAN+D4", "starting_structure": "a measured one from the Crystallography Open Database", "before_relaxation": {"space_group": "C2/m", "cell": {"a": 5.33, "b": 2.86, "c": 5.59, "beta": 110.5}, "sites": [["Na", "2a", 0, 0, 0], ["Ni", "2d", 0, 0.5, 0.5], ["O", "4i", 0.222, 0, 0.705]]}}, "measured": ["Measured at an unlisted temperature: a = 5.330 Å, b = 2.860 Å, c = 5.590 Å and β = 110.50° (Dyer et al., Journal of the American Chemical Society 76, 1499, 1954; COD 4124638). The relaxed volume is 2.9% smaller. In the measured cell, the relaxed fractional coordinates put every atom within 0.05 Å of its measured place."], "notes_on_the_results": {"notes": ["Relaxed NaNiO₂: space group C2/m, 4 atoms in the primitive cell, 9.69 Å³ per atom, 4.87 g/cm³", "Neighbours: Na has 6 O (4 at 2.30 and 2 at 2.34 Å) [NaO₆ octahedron, angles 76 to 104°]. Ni has 6 O (4 at 1.89 and 2 at 2.17 Å) [NiO₆ octahedron, uneven bonds, angles 84 to 96°]. O has 3 Ni (2 at 1.89 and 1 at 2.17 Å, the nearest two 96° apart) and 3 Na (2 at 2.30 and 1 at 2.34 Å). The shortest Na–Na distance is 2.82 Å, Ni–Ni 2.82 Å and Na–Ni 3.08 Å.", "Formation energy: −1.427 eV per atom, from bcc Na (space group Im-3m), ferromagnetic fcc Ni (space group Fm-3m) and O₂ molecules.", "Magnetism: undecided, since the lowest states are too close to rank with confidence. One has opposed spins and no net moment, and the results here are for another, which is ferromagnetic, with a net moment of 1.00 μB per formula unit (μ₀M = 0.301 T). The moments within atomic spheres, whose radii are about 0.4 of each atom's shortest bond and so grow with it, are Ni 0.83, O 0.06 μB.", "No state is clearly lower than this one, of those found from 12 collinear starts. On the structure relaxed from parallel spins, rougher runs with fewer k-points give the states these energies in meV per Ni, by the share of Ni–Ni pairs that are opposed: none at 2.82 Å, half at 3.01 Å and half at 5.40 Å, −0.2; none at 2.82 Å, none at 3.01 Å and all at 5.40 Å, 0.0; none at 2.82 Å, none at 3.01 Å and half at 5.40 Å, 0.0; parallel, 0; all at 2.82 Å, half at 3.01 Å and half at 5.40 Å, +3.5. With each relaxed and with the full k-points, the best other state lies 0.3 meV per Ni lower. That is within these runs' error, and here parallel spins are shown. The gap depends on the order: in r²SCAN+D4 and on the same k-points, the other state, with opposed spins and no net moment, has a gap that is 0.35 eV wider. In the rougher runs, an opposed order at +3.4 meV per Ni has a gap in r²SCAN+D4 that is 0.52 eV wider than parallel spins'. The list leaves out further states, from +1.4 up.", "Band gap (r²SCAN+D4): 0.21 eV, indirect, from the zone-boundary point k = (0, 0, 0.5) to a point near k = (0, 0.29, 0.5). Both edges belong to the majority spin. The least direct gap within one spin is 0.63 eV, at a point near k = (0, 0.24, 0.5). Here k is in the reciprocal axes of the conventional cell."]}, "run_times": {"this_calculation": ["r²SCAN+D4 single point, 18 runs: from 4 s (4 atoms, 240 k-points, spin-polarised) to 13 s (4 atoms, 1,152 k-points, spin-polarised) on 4 vCPUs (AMD EPYC), summing to 1.9 min.", "r²SCAN+D4 single point, 4 runs (spin-polarised): from 5 s (16 atoms, 96 k-points, light settings) to 23 s (16 atoms, 288 k-points) on 16 vCPUs, summing to 52 s.", "r²SCAN+D4 relaxation, 2 runs (spin-polarised): 15 s (16 atoms, 288 k-points, 5 steps) and 17 s (4 atoms, 500 k-points, 7 steps) on 16 vCPUs (AMD EPYC).", "r²SCAN+D4 single point with band energies (4 atoms, 1,152 k-points, bands at 814 k-points, spin-polarised): 13 s on 16 vCPUs (Intel Xeon).", "r²SCAN+D4 single point with band energies (4 atoms, 1,152 k-points, bands at 33 k-points, spin-polarised): 9 s on 4 vCPUs (AMD EPYC).", "Together these used 34 vCPU-minutes."]}}